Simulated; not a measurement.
{"formula": "Fe5Al2", "space_group": "R-3m", "property": "magnetocrystalline anisotropy and orbital moments", "method": {"name": "r²SCAN with spin–orbit coupling, in the projected form, by second variation, summed by tetrahedra", "program": "dft", "known_error": "On 20 ferromagnetic metals in our tests, given their measured structures and orders, it had the measured easy direction for 16 and the anisotropy constant within a factor of two for 10, but another order can reverse its sign. r²SCAN has no unique form for spins that can tilt. On 60 random magnets with small cells, in the DFT code but with smearing, older PAW data and coarser k-meshes, the spin–orbit part in its multicollinear form, which we trust less, differed from the projected form's by a median of 21%, and had the other sign for 6. In the projected form, second variation came within 10% of self-consistent runs for 56 of the 58 of those that had both."}, "notes": ["Spin–orbit coupling is added to the collinear state by second variation. In r²SCAN the spin moments within atomic spheres are Fe1 2.68, Fe2 2.57, Fe3 2.56, Al −0.10 μB.", "The anisotropy field is 2K/M, the magnetic hardness is √(K/μ₀M²), and the bound on the energy product is for a coercivity as large as that field.", "The anisotropy is for 0 K, and includes the dipolar energy. We haven't tested the orbital moments against measurements.", "An element's sites are numbered as they come in the structure.", "The remaining notes are on the crystal's structure and ground state.", "r²SCAN puts the magnetic metals Cr, Fe and Co too low in energy beside many of their compounds, so one that has been made can seem unstable, most of all where that element is among its competing phases.", "r²SCAN can give a metal moments that are too large, or that the real one lacks, and can choose the wrong order."], "values": {"anisotropy_constant_MJ_per_m3": 1.3, "anisotropy_energy_meV_per_magnetic_atom": 0.14, "easy_axis": "c", "direction_is_clear_of_the_k_point_error": true, "anisotropy_field_T": 2.0, "magnetic_hardness_parameter": 0.77, "bound_on_the_energy_product_kJ_per_m3": 547, "spin_magnetisation_T": 1.66, "orbital_moments_μB": {"spins along c": {"Fe1": 0.045, "Fe2": 0.05, "Fe3": 0.086, "Al": -0.002}, "spins along a": {"Fe1": 0.045, "Fe2": 0.052, "Fe3": 0.063, "Al": -0.002}}}, "structure": {"cell": {"a": 4.098, "c": 17.592}, "sites": [["Fe", "3a", 0, 0, 0], ["Fe", "6c", 0, 0, 0.1472], ["Fe", "6c", 0, 0, 0.285], ["Al", "6c", 0, 0, 0.4249]], "relaxed_in": "r²SCAN", "starting_structure": "a guess, made by putting other elements into another crystal's structure, and relaxing or resizing it with learned potentials"}, "ground_state": {"method": "r²SCAN", "program": "dft", "energy_above_hull_meV_per_atom": 17, "magnetic_order": "ferromagnetic"}, "notes_on_the_results": {"notes": ["The easy axis is c. Spins at right angles to it, along a, cost 0.138 meV per magnetic atom more, so K = 1.30 MJ/m³, to within about 0.11 from the k-points and how they are summed.", "In meV per magnetic atom, the energy along a less that along c is made of +0.105 from spin–orbit coupling in second variation with smearing, +0.024 from removing the smearing and +0.009 from the dipolar fields between the atoms (without a sample's shape). Half the change in each element's spin–orbit energy is Fe +0.103, Al +0.000. That splits what two elements cause together equally between them, and would add up to the first part if second order were exact.", "Orbital moments are means over a site's atoms, projected on orthogonalised (Löwdin) atomic orbitals, in second variation, and positive where parallel to the atom's spin.", "The dipolar part is summed over the spin density of the run without spin–orbit coupling. It leaves out each atom's field on itself, taking an atom to be all the points that lie nearest to it.", "In its projected form, r²SCAN sees the spin density only along the direction that is being tested, so a tilt of the spins away from that direction has no exchange field.", "The finest k-mesh has 13,500 points. The directions' energies are summed on it by tetrahedra, which have no smearing but converge more slowly with the k-mesh. The density, the spin and orbital moments and the elements' shares have a Gaussian smearing of 0.1 eV. The PAW data and the cutoff, of 561 eV, are the defaults of the DFT code."]}, "run_times": {"this_property": ["r²SCAN single point (7 atoms, 500 k-points, spin-polarised): 31 s on 4 vCPUs (Intel Xeon).", "NumPy and SciPy, dipolar sum over the spin density: 6 s on 4 vCPUs (Intel Xeon).", "r²SCAN single point with force-theorem magnetic anisotropy, continued from the converged state, 2 runs (7 atoms, 500 k-points, spin-polarised): 4.2 min (4,000-point k-mesh for the non-self-consistent bands) and 8.2 min (13,500-point k-mesh for the non-self-consistent bands) on 4 vCPUs (Intel Xeon).", "Together these used 52 vCPU-minutes."]}}